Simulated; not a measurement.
{"formula": "SiB3", "space_group": "Imma", "property": "Raman spectrum", "method": {"name": "harmonic modes at Γ, from force constants, Born charges and Raman tensors by perturbation theory in r²SCAN, with Placzek's formula for a powder's areas at 532 nm and 300 K, off resonance", "program": "The DFT code, with our own scripts for the modes, their symmetries and their areas", "known_error": "In our tests on 40 insulators, half of 110 measured Raman lines were met within 1.4%, and nine in ten within 7%; the line of largest area was the one that is measured strongest in 8 of 10 crystals (whose spectra we took from memory), and no efficiency was set against a measured one."}, "notes": ["Strongest means of largest area. Widths aren't calculated, and a narrow line may stand taller.", "The remaining notes are on the crystal's structure and ground state.", "The gap in r²SCAN is typically 20 to 30% too narrow, by our tests."], "caution": "Some of these results are doubtful; see the notes after them.", "structure": {"cell": {"a": 8.363, "b": 12.555, "c": 6.205}, "sites": [["Si", "8h", 0, 0.1545, 0.0025], ["Si", "8i", 0.2315, 0.25, 0.5637], ["B", "8h", 0, 0.0691, 0.7286], ["B", "8h", 0, 0.0744, 0.2764], ["B", "16j", 0.1107, 0.1126, 0.5027], ["B", "16j", 0.1749, 0.0016, 0.3447]], "relaxed_in": "r²SCAN", "starting_structure": "a calculated one from the Materials Project"}, "values": {"lines_allowed_by_symmetry": 48, "strongest_line_cm-1": 189, "strongest_line_percent_of_area": 47, "strongest_line_efficiency_1e-9_per_cm_per_sr": 7300, "total_efficiency_1e-9_per_cm_per_sr": 16000, "lines": [{"frequency_cm-1": 189, "symmetry": "B1g", "area_percent_of_strongest": 100, "kinetic_energy_and_motion": "Si 99%"}, {"frequency_cm-1": 220, "symmetry": "B2g", "area_percent_of_strongest": "<1", "kinetic_energy_and_motion": "Si 96%"}, {"frequency_cm-1": 254, "symmetry": "B1g", "area_percent_of_strongest": "<1", "kinetic_energy_and_motion": "B 100%"}, {"frequency_cm-1": 260, "symmetry": "B3g", "area_percent_of_strongest": "<1", "kinetic_energy_and_motion": "Si 92%"}, {"frequency_cm-1": 265, "symmetry": "B2g", "area_percent_of_strongest": "<1", "kinetic_energy_and_motion": "B 65%, Si 35%"}, {"frequency_cm-1": 284, "symmetry": "Ag", "area_percent_of_strongest": 4, "kinetic_energy_and_motion": "Si 66%, B 34%"}, {"frequency_cm-1": 302, "symmetry": "Ag", "area_percent_of_strongest": 3, "kinetic_energy_and_motion": "Si 58%, B 42%"}, {"frequency_cm-1": 322, "symmetry": "B3g", "area_percent_of_strongest": 2, "kinetic_energy_and_motion": "Si 59%, B 41%"}, {"frequency_cm-1": 346, "symmetry": "Ag", "area_percent_of_strongest": "<1", "kinetic_energy_and_motion": "Si 64%, B 36%"}, {"frequency_cm-1": 351, "symmetry": "B1g", "area_percent_of_strongest": 20, "kinetic_energy_and_motion": "Si 77%, B 23%"}, {"frequency_cm-1": 366, "symmetry": "B3g", "area_percent_of_strongest": "<1", "kinetic_energy_and_motion": "Si 87%"}, {"frequency_cm-1": 382, "symmetry": "B2g", "area_percent_of_strongest": "<1", "kinetic_energy_and_motion": "Si 67%, B 33%"}, {"frequency_cm-1": 407, "symmetry": "B3g", "area_percent_of_strongest": 2, "kinetic_energy_and_motion": "B 76%, Si 24%"}, {"frequency_cm-1": 438, "symmetry": "B1g", "area_percent_of_strongest": 8, "kinetic_energy_and_motion": "B 91%"}, {"frequency_cm-1": 447, "symmetry": "B2g", "area_percent_of_strongest": 2, "kinetic_energy_and_motion": "B 50%, Si 50%"}, {"frequency_cm-1": 459, "symmetry": "Ag", "area_percent_of_strongest": 4, "kinetic_energy_and_motion": "Si 90%"}, {"frequency_cm-1": 478, "symmetry": "Ag", "area_percent_of_strongest": 10, "kinetic_energy_and_motion": "Si 91%"}, {"frequency_cm-1": 497, "symmetry": "B2g", "area_percent_of_strongest": "<1", "kinetic_energy_and_motion": "B 52%, Si 48%"}, {"frequency_cm-1": 530, "symmetry": "B3g", "area_percent_of_strongest": "<1", "kinetic_energy_and_motion": "B 97%; stretches B–B"}, {"frequency_cm-1": 587, "symmetry": "B1g", "area_percent_of_strongest": "<1", "kinetic_energy_and_motion": "B 100%"}, {"frequency_cm-1": 631, "symmetry": "B3g", "area_percent_of_strongest": "<1", "kinetic_energy_and_motion": "B 97%"}, {"frequency_cm-1": 637, "symmetry": "Ag", "area_percent_of_strongest": "<1", "kinetic_energy_and_motion": "B 93%; stretches B–B"}, {"frequency_cm-1": 654, "symmetry": "Ag", "area_percent_of_strongest": "<1", "kinetic_energy_and_motion": "B 98%; stretches B–B"}, {"frequency_cm-1": 657, "symmetry": "B3g", "area_percent_of_strongest": "<1", "kinetic_energy_and_motion": "B 95%"}, {"frequency_cm-1": 690, "symmetry": "B2g", "area_percent_of_strongest": "<1", "kinetic_energy_and_motion": "B 97%"}, {"frequency_cm-1": 704, "symmetry": "B1g", "area_percent_of_strongest": "<1", "kinetic_energy_and_motion": "B 91%"}, {"frequency_cm-1": 706, "symmetry": "Ag", "area_percent_of_strongest": 1, "kinetic_energy_and_motion": "B 96%"}, {"frequency_cm-1": 716, "symmetry": "Ag", "area_percent_of_strongest": "<1", "kinetic_energy_and_motion": "B 100%; stretches B–B"}, {"frequency_cm-1": 738, "symmetry": "B3g", "area_percent_of_strongest": "<1", "kinetic_energy_and_motion": "B 89%"}, {"frequency_cm-1": 739, "symmetry": "B1g", "area_percent_of_strongest": "<1", "kinetic_energy_and_motion": "B 100%; stretches B–B"}, {"frequency_cm-1": 743, "symmetry": "B2g", "area_percent_of_strongest": "<1", "kinetic_energy_and_motion": "B 100%; stretches B–B"}, {"frequency_cm-1": 746, "symmetry": "Ag", "area_percent_of_strongest": "<1", "kinetic_energy_and_motion": "B 92%"}, {"frequency_cm-1": 755, "symmetry": "B1g", "area_percent_of_strongest": 1, "kinetic_energy_and_motion": "B 97%; stretches B–B"}, {"frequency_cm-1": 766, "symmetry": "B2g", "area_percent_of_strongest": "<1", "kinetic_energy_and_motion": "B 100%; stretches B–B"}, {"frequency_cm-1": 779, "symmetry": "B3g", "area_percent_of_strongest": "<1", "kinetic_energy_and_motion": "B 100%; stretches B–B"}, {"frequency_cm-1": 796, "symmetry": "B2g", "area_percent_of_strongest": "<1", "kinetic_energy_and_motion": "B 100%; stretches B–B"}, {"frequency_cm-1": 803, "symmetry": "B3g", "area_percent_of_strongest": "<1", "kinetic_energy_and_motion": "B 97%; stretches B–B"}, {"frequency_cm-1": 884, "symmetry": "Ag", "area_percent_of_strongest": 11, "kinetic_energy_and_motion": "B 98%; stretches B–B"}, {"frequency_cm-1": 885, "symmetry": "B3g", "area_percent_of_strongest": "<1", "kinetic_energy_and_motion": "B 96%; stretches B–B"}, {"frequency_cm-1": 893, "symmetry": "B1g", "area_percent_of_strongest": 3, "kinetic_energy_and_motion": "B 100%; stretches B–B"}, {"frequency_cm-1": 906, "symmetry": "B2g", "area_percent_of_strongest": "<1", "kinetic_energy_and_motion": "B 99%; stretches B–B"}, {"frequency_cm-1": 910, "symmetry": "B3g", "area_percent_of_strongest": "<1", "kinetic_energy_and_motion": "B 97%; stretches B–B"}, {"frequency_cm-1": 917, "symmetry": "Ag", "area_percent_of_strongest": 13, "kinetic_energy_and_motion": "B 97%; stretches B–B"}, {"frequency_cm-1": 931, "symmetry": "B1g", "area_percent_of_strongest": 13, "kinetic_energy_and_motion": "B 97%; stretches B–B"}, {"frequency_cm-1": 979, "symmetry": "Ag", "area_percent_of_strongest": "<1", "kinetic_energy_and_motion": "B 95%; stretches B–B"}, {"frequency_cm-1": 988, "symmetry": "B3g", "area_percent_of_strongest": "<1", "kinetic_energy_and_motion": "B 94%; stretches B–B"}, {"frequency_cm-1": 1050, "symmetry": "Ag", "area_percent_of_strongest": 12, "kinetic_energy_and_motion": "B 100%; stretches B–B"}, {"frequency_cm-1": 1067, "symmetry": "B2g", "area_percent_of_strongest": "<1", "kinetic_energy_and_motion": "B 100%; stretches B–B"}], "optical_modes_by_where_symmetry_allows_them": {"Raman": "14Ag + 10B1g + 11B2g + 13B3g", "infrared": "13B1u + 12B2u + 10B3u", "neither Raman nor infrared": "10Au"}, "mean_electronic_permittivity": 10.35}, "ground_state": {"method": "r²SCAN", "program": "dft", "energy_above_hull_meV_per_atom": 0, "magnetic_order": "none"}, "notes_on_the_results": {"notes": ["With a least direct gap of only 1.58 eV in r²SCAN, the Raman strengths are rough, and in our test a gap of 1.2 eV gave ZnO the wrong strongest line. They grow fast as a gap narrows, so any error in the gap shows in them, and a laser of 2.33 eV that is near the real gap, or above it, gives other strengths, by resonance.", "A separate calculation of its harmonic spectrum, by frozen waves, found no imaginary mode at its own wavevectors."]}, "run_times": {"this_property": ["r²SCAN DFPT Γ-point phonons, permittivity and Born charges with their ground state (32 atoms, 72 k-points, further k-points of its own for the field's response): 85 s on 16 vCPUs (AMD EPYC).", "r²SCAN DFPT Raman tensors and χ⁽²⁾ with their ground state (32 atoms, 4×4×4 k-mesh, 8×8×8 k-mesh for the density and further k-points of its own for the field's response): 3.4 min on 16 vCPUs (AMD EPYC).", "Together these used 76 vCPU-minutes."]}}